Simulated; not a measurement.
{"formula": "ZrSiO4", "space_group": "I4_1/amd", "property": "the electronic and static permittivities, Born charges and optical vibrations at Γ", "method": {"name": "the dielectric response, starting from the crystal as relaxed in PBE+D3", "program": "our DFT code", "run_in": "PBE+D3", "as_run": ["Our DFT code calculated the response to a field and the vibrations at Γ by perturbation theory in PBE+D3, for the relaxed crystal."], "by_quantity": ["birefringence: PBE+D3, of the electrons alone, at long wavelengths; in size", "refractive index: PBE+D3, of the electrons alone, at long wavelengths"], "in_general": "Perturbation theory gives the electronic permittivity and, except in most magnets, the Born charges. Where it can't take the ground state's functional, another stands in. Harmonic vibrations give the ions' part. Against measurements, r²SCAN's electronic permittivity was typically 5% off (HSE06's 2%), at worst 31% high or 66% low, and the top frequency 3%. Across 120 crystals, r²SCAN's static permittivity was typically 4% off below 20, and 21% above. Our DFT code gives the electrons' response and force constants. A repeat uses VASP. Our own scripts take slopes where runs give only forces or Berry phases, impose symmetry and sum rules, find the modes, and apply Gonze and Lee's formulas."}, "notes": ["Our DFT code calculated the response to a field and the vibrations at Γ by perturbation theory in PBE+D3, for the relaxed crystal."], "structure": {"origin_choice": 2, "cell": {"a": 6.634, "c": 6.006}, "sites": [["Zr", "4a", 0, 0.75, 0.125], ["Si", "4b", 0, 0.25, 0.375], ["O", "16h", 0, 0.0655, 0.1951]], "relaxed_in": "PBE+D3", "starting_structure": "a measured one from the Crystallography Open Database"}, "values": {"electronic_permittivity": 4.16, "static_permittivity": 13.1, "refractive_index": 2.039, "birefringence": 0.054, "lowest_optical_vibration_at_Γ_in_cm⁻¹": 127, "highest_vibration_at_Γ_without_the_longitudinal_shift_in_cm⁻¹": 985, "highest_vibration_at_Γ_with_the_longitudinal_shift_in_cm⁻¹": 1069}, "notes_on_the_results": {"notes": ["Electronic permittivity ε∞, with the ions held: 4.09 in the plane of a and b and 4.31 along c, with a mean of 4.16. Well below the gap and above the vibrations, the mean gives a refractive index of 2.039, and the birefringence is 0.054, with the higher index for a field along c.", "Born charges in e, as means over directions: Zr +5.19 (principal values +4.64, +5.46 and +5.46), Si +3.64 (principal values +3.23, +3.23 and +4.45), O −2.21 (principal values −3.29, −2.20 and −1.14).", "Static permittivity, with the ions free and the cell held: 13.4 in the plane of a and b and 12.5 along c, with a mean of 13.1. Of the 8.97 that the ions add to the mean, 4.68 comes from the vibration at 264 cm⁻¹ (kinetic energy 48% O and 46% Zr), 2.29 from that at 319 cm⁻¹ (56% O and 43% Zr) and 0.93 from that at 843 cm⁻¹ (63% O and 37% Si). The polar vibrations' mean frequency, weighted by what each adds and taken over inverse squares, is 305 cm⁻¹.", "Optical vibrations at Γ, without the longitudinal shift, run from 127 to 985 cm⁻¹, and number 33. The lowest one's kinetic energy is 100% O, and the highest one's 65% O and 35% Si. With the field that a long polar wave brings, the highest frequency in any direction is 1069 cm⁻¹, and that vibration's kinetic energy is 53% O and 46% Si."]}, "run_times": {"this_calculation": ["Our DFT code, PBE+D3 DFPT Γ-point phonons, permittivity and Born charges with their ground state (12 atoms, 4×4×4 k-mesh, 4×4×4 k-mesh for the field's response in a reduced basis): 77 s on 4 vCPUs (AMD EPYC)."]}}